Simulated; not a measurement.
{"formula": "KTiCl3", "space_group": "P1", "property": "orbital make-up of the electronic states", "method": {"name": "r²SCAN+U+rVV10 (U = 1.4 eV on Ti), with Löwdin's projections of the states", "program": "our DFT code", "known_error": "In our tests on eleven compounds of Cr to Ni, VASP's U, which acts on other orbitals than our DFT code's, gave the d states 1 to 9 points more of the valence edge, in one made the lowest empty state another band's, and moved the d states' centre up by up to 0.4 eV and the anion's p down by up to 0.6 in the five where those were compared, while another choice of orbitals often changes a share by 10 to 60% of itself."}, "notes": ["Our DFT code projects the states on free atoms' orbitals, made orthogonal by Löwdin's method, and our own script averages over energy, so counts and shares are approximate.", "A shell's centre is the mean energy of the middle 80% of its filled states, over all its element's atoms, and its marks are the means around their 10% and 90% points. Its count includes its share of the bonds, so a formally empty shell has one too.", "Energies are from the valence-band top, and states are counted down to −17 eV. A shell may have gaps between its marks, so its centre is a mean and needn't be a level. Weight in a distant band can pull a mark far out, and the centre too.", "The U lowers the filled states of the shell that it acts on and raises the empty ones, so these figures depend on its size.", "The shares of the highest filled and the lowest empty state are means over any states that are degenerate with them. Those within 0.3 eV can differ, since a flatter band nearby can outweigh that state.", "The rest of the states lies in shells that aren't named, such as most elements' outer s, or in no orbital, as between the atoms. Most metals' empty p shells aren't projected on, so their neighbours' counts and shares take in part of that weight.", "The remaining notes are on the crystal's structure and ground state.", "In our tests on five chlorides and bromides, the gap in r²SCAN with a U was up to 1.5 eV too narrow.", "r²SCAN+U+rVV10 can choose the wrong magnetic order, or give one to a crystal that really has none.", "With a U, an order of the d orbitals can distort a crystal far more than it really does."], "caution": "The crystal's structure or ground state is in some doubt; see the notes after the results.", "values": {"filled_shells": {"K 3p": {"electrons_per_atom": 6.0, "centre_eV": -14.6, "lower_mark_eV": -14.7, "upper_mark_eV": -14.5}, "Ti 3d": {"electrons_per_atom": 2.7, "centre_eV": -1.79, "lower_mark_eV": -6.5, "upper_mark_eV": -0.1}, "Cl 3p": {"electrons_per_atom": 5.6, "centre_eV": -4.61, "lower_mark_eV": -5.7, "upper_mark_eV": -3.7}}, "shares_within_0.3_eV_of_the_valence_band_top_percent": {"Ti 3d": 89, "Cl 3p": 9, "the rest": 1}, "shares_within_0.3_eV_of_the_conduction_band_bottom_percent": {"Ti 3d": 91, "Cl 3p": 5, "the rest": 4}, "shares_of_the_highest_filled_state_percent": {"Ti 3d": 89, "Cl 3p": 10, "the rest": 1}, "shares_of_the_lowest_empty_state_percent": {"Ti 3d": 88, "Cl 3p": 7, "the rest": 5}}, "structure": {"cell": {"a": 6.321, "b": 11.806, "c": 11.939, "alpha": 60.59, "beta": 89.99, "gamma": 89.98}, "sites": [["K", "1a", 0, 0, 0], ["K", "1a", 0.0004, 0.3388, 0.3195], ["K", "1a", 0.0103, 0.6608, 0.6597], ["K", "1a", 0.4973, 0.3238, 0.6746], ["K", "1a", 0.4965, 0.6643, 0.9899], ["K", "1a", 0.5065, 0.0061, 0.3323], ["Ti", "1a", 0.1582, 0.3316, 0.9967], ["Ti", "1a", 0.3642, 0.9998, 0.6623], ["Ti", "1a", 0.3716, 0.6654, 0.3292], ["Ti", "1a", 0.6447, 0.3322, 0.9959], ["Ti", "1a", 0.8502, 0.9989, 0.6634], ["Ti", "1a", 0.8572, 0.6645, 0.3303], ["Cl", "1a", 0.1079, 0.0328, 0.484], ["Cl", "1a", 0.1077, 0.1441, 0.7], ["Cl", "1a", 0.1091, 0.8176, 0.8087], ["Cl", "1a", 0.1146, 0.6912, 0.1525], ["Cl", "1a", 0.1153, 0.8169, 0.3577], ["Cl", "1a", 0.1165, 0.4848, 0.4802], ["Cl", "1a", 0.3999, 0.506, 0.833], ["Cl", "1a", 0.4005, 0.1677, 0.9835], ["Cl", "1a", 0.4008, 0.3239, 0.1692], ["Cl", "1a", 0.6071, 0.9754, 0.8428], ["Cl", "1a", 0.608, 0.8439, 0.6343], ["Cl", "1a", 0.609, 0.1814, 0.5091], ["Cl", "1a", 0.6152, 0.5207, 0.2862], ["Cl", "1a", 0.6146, 0.6279, 0.5135], ["Cl", "1a", 0.6158, 0.8503, 0.1843], ["Cl", "1a", 0.8998, 0.1598, 0.1578], ["Cl", "1a", 0.9002, 0.4937, 0.0071], ["Cl", "1a", 0.9007, 0.3407, 0.8264]], "relaxed_in": "r²SCAN+U+rVV10 (U = 1.4 eV on Ti)", "starting_structure": "a calculated one from the Materials Project"}, "ground_state": {"method": "r²SCAN+U+rVV10", "program": "our DFT code", "energy_above_hull_meV_per_atom": 10, "magnetic_order": "antiferromagnetic", "kind_of_order_is_decided_in_this_method": false}, "notes_on_the_results": {"notes": ["The highest energy at which K 3p holds most of the states is −14.51 eV, and the next band begins 8.00 eV above that.", "The remaining notes are on the crystal's structure and ground state.", "The crystal's relaxation began in space group P6_3 with 30 atoms in the primitive cell, and didn't keep that symmetry.", "Started from a learned potential's guess instead, DFT relaxes the crystal into another form, with space group P1 and 25.73 Å³ per atom, which is 6 meV per atom lower.", "The crystal lies 10 meV per atom above another structure of this formula, one from our own calculations in space group Pnma.", "The electrons with a U may settle in several states, and this is the lowest that a search found in this cell."]}, "run_times": {"this_property": ["Our DFT code, r²SCAN+U+rVV10 single point with density of states (60 atoms, 3×3×3 k-mesh, 6×6×6 k-mesh for the density of states, spin-polarised): 73 min on 16 vCPUs (AMD EPYC)."]}}